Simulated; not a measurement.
{"formula": "BaAg2Sn2", "space_group": "I4/mmm", "property": "plasma frequency and Fermi velocity", "method": {"name": "r²SCAN", "program": "The DFT code and BoltzTraP2 26.3.1", "known_error": "In our tests on 28 metals, its plasma frequencies missed the measured ones by 13% in the median and were mostly too high, most of all in the magnets Fe and FeSn, at 1.7 and 2.6 times the measured."}, "notes": ["BoltzTraP2 interpolated the bands from 918 irreducible k-points. The sums over the Fermi surface are at 300 K, without spin–orbit coupling. The plasma frequency is Drude's, unscreened. All electrons are taken to have one mean free path λ, which isn't calculated. Correlations that make electrons heavier are left out.", "The remaining notes are on the crystal's structure and ground state.", "A crystal with this formula and space group has been made, but this one began from another, predicted structure, and needn't have the same arrangement of atoms."], "structure": {"cell": {"a": 4.812, "c": 11.756}, "sites": [["Ba", "2a", 0, 0, 0], ["Ag", "4e", 0, 0, 0.3813], ["Sn", "4d", 0, 0.5, 0.25]], "relaxed_in": "r²SCAN", "starting_structure": "a calculated one from the Alexandria database"}, "values": {"plasma_frequency_eV": 5.96, "rms_fermi_velocity_1e5_m_per_s": 9.05, "resistivity_times_mean_free_path_1e-16_ohm_m2": 13.0, "lowest_plasma_frequency_eV": 3.92, "highest_plasma_frequency_eV": 6.76, "resistivity_times_mean_free_path_along_best_axis_1e-16_ohm_m2": 10.4, "resistivity_times_mean_free_path_along_worst_axis_1e-16_ohm_m2": 25.9}, "ground_state": {"method": "r²SCAN", "program": "dft", "energy_above_hull_meV_per_atom": 94, "magnetic_order": "none"}, "notes_on_the_results": {"notes": ["The plasma frequency is 6.76 eV in the ab plane and 3.92 along c, with a root mean square of 5.96. On their own k-mesh, these sums have 0.45 states per eV and atom at the Fermi level.", "The resistivity times λ is 10.4 × 10⁻¹⁶ Ω m² in the ab plane and 25.9 along c, with a harmonic mean of 13.0.", "The remaining notes are on the crystal's structure and ground state.", "The crystal lies 94 meV per atom above another structure of this formula, a measured one (COD 7209364) in space group I4/mmm too but with its atoms arranged differently."]}, "run_times": {"this_property": ["r²SCAN single point with band energies, 2 runs (5 atoms, 400 k-points): 17 s (bands at 60 k-points) and 26 s (bands at 153 k-points) on 4 vCPUs (Intel Xeon).", "r²SCAN single point with band energies, 5 runs (5 atoms, 400 k-points): from 7 s (bands at 351 k-points) to 15 s (bands at 320 k-points) on 16 vCPUs, summing to 51 s.", "BoltzTraP2, band interpolation and Boltzmann transport, 4 runs (5 atoms, 3 bands): from 6 s (153 irreducible k-points) to 11 s (918 irreducible k-points) on 4 vCPUs (AMD EPYC), summing to 33 s.", "Together these used 19 vCPU-minutes."]}}